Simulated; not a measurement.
{"formula": "C28H22Ag2Cl2O8", "space_group": "P-1", "property": "refractive index and optical absorption", "method": {"name": "r²SCAN+rVV10 by independent particles, moved to HSE06's gap, without excitons, local fields, phonons or spin–orbit coupling", "program": "dft", "known_error": "In our tests on 54 crystals with direct gaps over 1.2 eV, it missed the refractive index measured below the gap by 3% on average, while Abbe numbers were about a quarter too high, and absorption near the edge was often only half the measured."}, "notes": ["Local fields would lower the index and the absorption most for light polarised perpendicular to its chains.", "The onsets share the error of HSE06's gap. In our tests on 80 compounds of Cu or Ag, HSE06 missed the measured gap by 0.35 eV on average, and was usually too narrow.", "Coordinates of k are in the reciprocal axes of the conventional cell.", "The remaining notes are on the crystal's structure and ground state.", "r²SCAN+rVV10 puts Cu's and Ag's filled d levels too high, so such a compound's gap is typically 0.6 to 1.1 eV too narrow, and can close."], "caution": "Some of these results are doubtful; see the notes after them.", "values": {"refractive_index_at_long_wavelengths": 1.95, "electronic_permittivity": 3.81, "refractive_index_at_589_nm": 2.17, "refractive_index_at_589_nm_by_polarisation": {"at 44° from c": 1.81, "at 41° from a": 2.0, "at 39° from b": 2.62}, "birefringence_at_long_wavelengths": 0.392, "birefringence_at_589_nm": 0.815, "abbe_number": null, "onset_of_direct_absorption_at_1_per_μm_eV": 2.62, "onset_above_band_gap_eV": 0.0, "onset_of_direct_absorption_at_10_per_μm_eV": 2.65, "direct_absorption_at_589_nm_per_μm": 0, "efficiency_of_an_ideal_solar_cell_0.5_μm_thick_by_direct_absorption_percent": 6.8}, "structure": {"cell": {"a": 7.929, "b": 8.729, "c": 10.233, "alpha": 108.53, "beta": 94.05, "gamma": 110.65}, "sites": [["Ag", "2i", 0.0858, 0.2518, 0.1389], ["H", "2i", 0.1018, 0.248, 0.5115], ["H", "2i", 0.0919, 0.5327, 0.7595], ["H", "2i", 0.1591, 0.4792, 0.407], ["H", "2i", 0.208, 0.9876, 0.5464], ["H", "2i", 0.2435, 0.5427, 0.0491], ["H", "2i", 0.3497, 0.3015, 0.9766], ["H", "2i", 0.3394, 0.7546, 0.296], ["H", "2i", 0.3596, 0.5269, 0.5984], ["H", "2i", 0.3528, 0.0643, 0.9604], ["H", "2i", 0.4582, 1.0012, 0.7159], ["H", "2i", 0.4521, 0.277, 0.5298], ["C", "2i", 0.0275, 0.3675, 0.3743], ["C", "2i", 0.0062, 0.7589, 0.5637], ["C", "2i", 0.1143, 0.6391, 0.7206], ["C", "2i", 0.1808, 0.8909, 0.5959], ["C", "2i", 0.2903, 0.7751, 0.7551], ["C", "2i", 0.3212, 0.8991, 0.6911], ["C", "2i", 0.3251, 0.5238, 0.1276], ["C", "2i", 0.382, 0.3837, 0.0872], ["C", "2i", 0.3846, 0.647, 0.2658], ["C", "2i", 0.4465, 0.5128, 0.6763], ["C", "2i", 0.4429, 0.7848, 0.854], ["C", "2i", 0.4722, 0.0717, 0.0248], ["C", "2i", 0.4999, 0.3717, 0.6374], ["C", "2i", 0.4973, 0.3618, 0.186], ["O", "2i", -0.0289, 0.9566, 0.1244], ["O", "2i", 0.0682, 0.2391, 0.7536], ["O", "2i", 0.1243, 0.7633, 0.0792], ["O", "2i", 0.2187, 1.0032, 0.2984], ["Cl", "2i", 0.0635, 0.8705, 0.1901]], "relaxed_in": "r²SCAN+rVV10", "starting_structure": "a measured one from the Crystallography Open Database"}, "ground_state": {"method": "r²SCAN+rVV10", "program": "dft", "energy_above_hull_meV_per_atom": 490, "magnetic_order": "none"}, "notes_on_the_results": {"notes": ["Every transition is moved up by 0.58 eV, which makes the least direct gap 2.62 eV, as in HSE06. That is also its band gap.", "The transition across r²SCAN+rVV10's least direct gap, at the zone-boundary point k = (0.5, −0.5, 0), is allowed: its Kane energy 2|p|²/m is 1.50 eV, as a mean over polarisations.", "Some polarisation reaches 1 per μm at 2.62 eV, but from 3.07 to 3.51 eV none does, and only at 3.77 eV do they all. The first polarisation lies at 41° from b and the last at 47° from c, 84° apart. In between, the strongest absorption falls back to 0.00 per μm, at 3.07 eV.", "Up to 10 eV, the mean ε₂, smoothed by 0.1 eV, has peaks of 7.4 at 2.8 eV, 1.5 at 4.2 eV, 4.1 at 5.5 eV and 2.4 at 9.4 eV.", "The mean index rises by 0.5851 from 656 to 486 nm, for an Abbe number of 2.0, which doesn't count, since the crystal absorbs at or near those wavelengths.", "Sunlight (AM1.5G) offers 4.8 mA/cm² above the band gap of 2.62 eV, of which a film 500 nm thick on a mirror, with no reflection at its front, absorbs 3.2. With only the radiative loss of a perfect absorber with that gap, a film's efficiency would be 6.8%.", "A weaker band lies below the main absorption, and the onset at 1 per μm may be either's.", "The remaining notes are on the crystal's structure and ground state.", "Its volume ends 6% smaller than in the measured structure from which it began. The calculation leaves out thermal and zero-point expansion."]}, "run_times": {"this_property": ["HSE06 single point with band energies (62 atoms, 18 k-points, bands at 6 k-points): 35 s on 32 vCPUs (AMD EPYC).", "r²SCAN+rVV10 single point with independent-particle optics (62 atoms, 36 k-points, 266 bands, k·p interpolation between the k-points): 62 s on 16 vCPUs (AMD EPYC).", "r²SCAN+rVV10 single point with independent-particle optics (62 atoms, 36 k-points, 1 k-point for the optics, 80 empty bands): 40 s on 16 vCPUs (AMD EPYC).", "Together these used 46 vCPU-minutes."]}}